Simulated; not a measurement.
{"formula": "SnB4O7", "space_group": "Pmn2_1", "property": "point defect", "of": {"defect": "N on O's site", "site": ["O", "4b", 0.2189, 0.8713, 0.2684]}, "method": {"name": "r²SCAN supercell at one k-point, searched from several starting structures in PBEsol, relaxed in VASP, given its energies by single points in our DFT code, corrected for its size, and set against HSE06's band edges", "program": "VASP 6.6.1 for the supercells' structures, with our DFT code for their energies, our DFT code for the band edges and the permittivity, and pydefect 0.10.1 for the correction", "known_error": "Twenty-four acceptors' levels were 0.26 eV from measured ones on average, and mostly too deep, and localised holes were up to 0.8 eV too deep; formation energies were 0.5 eV off for Schottky and Frenkel pairs, nearly all in halides, and a like calculation of neutral oxygen vacancies was 0.8 eV off. All those tests but the oxygen vacancies' had VASP's energies for the supercells, and not our DFT code's. The cells weren't relaxed again in our DFT code, which would usually change the energies only slightly. A capture's relaxation and emission peak are more sensitive to that."}, "notes": ["The remaining notes are on the crystal's structure and ground state.", "The measured crystal that matches it was made under high pressure, and may be only metastable at normal pressure.", "The gap in r²SCAN is typically 20 to 30% too narrow, by our tests."], "caution": "Some of these results are doubtful; see the notes after them.", "structure": {"cell": {"a": 10.872, "b": 4.451, "c": 4.237}, "sites": [["Sn", "2a", 0, 0.1705, 0], ["B", "4b", 0.1227, 0.6721, 0.445], ["B", "4b", 0.2489, 0.8238, 0.9143], ["O", "2a", 0, 0.768, 0.3361], ["O", "4b", 0.1382, 0.7273, 0.7744], ["O", "4b", 0.143, 0.3591, 0.3645], ["O", "4b", 0.2189, 0.8713, 0.2684]], "relaxed_in": "r²SCAN", "starting_structure": "a measured one from the Crystallography Open Database"}, "values": {"host_band_gap_eV": 4.79, "stable_charges": [0, -1], "further_charges_may_be_stable": true, "transition_levels": [{"charges": "0/-1", "above_valence_band_eV": 1.15, "below_conduction_band_eV": 3.64, "kind": "hole localised at the defect"}], "formation_energy_with_fermi_level_at_valence_band_top_eV": {"0": 1.89, "-1": 3.04}, "formation_energy_with_fermi_level_in_mid_gap_eV": 0.64, "growth_for_these_energies": {"favours_the_defect": "most", "chemical_potentials_from_elements_at_0_K_eV": {"N": -1.03, "O": -2.96}, "in_equilibrium_with": ["N₂ gas at 1000 K and 1 bar", "elemental Sn", "solid B₂O₃ from the Materials Project"]}, "unpaired_electrons": {"0": 1, "-1": 0}, "capture_of_a_carrier": {"charge_before": 0, "captures": "electron", "zero_phonon_line_eV": 3.65, "relaxation_energy_eV": 1.24, "mean_phonon_energy_meV": 112, "huang_rhys_factor": null, "classical_barrier_to_nonradiative_capture_eV": 1.17, "emission_peak_if_radiative_eV": 2.41, "emission_width_at_300_K_eV": 0.89}}, "ground_state": {"method": "r²SCAN", "program": "our DFT code", "energy_above_hull_meV_per_atom": 0, "magnetic_order": "none"}, "notes_on_the_results": {"notes": ["Charges from +1 to −1 were calculated, in a supercell of 120 atoms whose images lie 9.6 Å apart. There, at one mean-value k-point, away from Γ, VASP relaxed ten defect structures with PBEsol, and then, with r²SCAN, the best at each charge that the defect held. A relaxation stops, often at its first step in the second functional, once it is predicted to gain under 4 meV more in the first or 8 meV in the second, and that gain is counted. One that runs out of steps may have up to 50 meV left. The size correction (after Kumagai and Oba) uses a static permittivity of 13 to 27 by axis. Of three sites it is on the one that is lowest at a charge of −1, by 0.63 and 0.81 eV in PBEsol. Its other charges were started only there, and on another site its levels may differ. Of the four sites that O has, only three were calculated.", "Aligned by the mean electrostatic potential, HSE06's valence-band top lies 0.54 eV below r²SCAN's, and its conduction-band bottom 0.20 eV above r²SCAN's, whose gap is 4.05 eV with the supercell's settings. These values leave out spin–orbit coupling, which narrows the ground state's gap by 0.05 eV. Unless it is said below, a deep level stays put while those edges move, so its depth changes by that edge's shift.", "The formation energies and levels are from single points in our DFT code with r²SCAN, at the same k-point, on the structures that VASP relaxed: the perfect cell's and the defect's at charges of +1, 0 and −1, and also as the trapped hole distorts it. The elements' energies are our DFT code's too, as the chemical potentials are. The structures, the spins, the orbitals that decide which states count and the relaxation that follows a capture are VASP's. So are r²SCAN's own gap and band edges above, and the energy by which the perfect crystal traps a carrier, which therefore compares only roughly with the energies here.", "At the level (0/−1) the hole is localised on a single N (one with 3 B neighbours). Its energy is taken from the orbital that it empties, in the distorted cell with that orbital filled, since r²SCAN would spread it out, and moves with the valence-band top from r²SCAN to HSE06. It isn't known whether the defect can turn positive, since no starting structure put a second hole into the first one's distortion.", "At a charge of −1, it has 3 B at 1.49 Å, where O had 3 B at 1.53 to 1.56 Å. At a charge of 0 the defect has the localised hole. 68% of its orbital is on one N. The N's 3 bonds to B, of 1.49 Å, lengthen by 0.05 Å. Farther out, two Sn at 2.82 to 3.05 Å move most, by 0.19 to 0.22 Å outwards.", "At a charge of 0 the defect can capture an electron from the conduction-band bottom, which frees 3.65 eV. The atoms then move, by 3.3 amu^½ Å in mass-weighted distance, and give 1.24 eV to phonons, so the emission peaks at 2.41 eV. Of that relaxation, 0.41 eV is the correction for the cell's size, mostly for the ions' polarisation beyond it. The motion and its forces are only those within the cell. By the forces that set off that motion, the phonons' mean energy is 112 meV, and so the Huang–Rhys factor is 11. That makes the band 0.88 eV wide at half its height in the cold, and 0.89 eV at 300 K. The two states' parabolas cross 1.2 eV up, which is the classical barrier to capture without light. Any error in HSE06's gap passes into these energies. Stiff modes rule the phonons' mean energy, and far softer ones the atoms' motion, so that Huang–Rhys factor can't be trusted. In our tests in GaN, this method's emission peaks were 0.15 to 0.9 eV too low.", "By this method a hole also traps itself in the perfect crystal, by 0.60 eV, so no more than the rest of its depth binds it to the defect.", "N₂ and O₂ are taken as no richer than at 1000 K and 1 bar, and all else is at 0 K. With the Fermi level less than 1.75 eV below the conduction-band bottom its energy is below zero, so it would form until it had pushed the Fermi level back.", "Only the nearest neighbours are listed, so longer bonds may be left out. HSE06 often makes so wide a gap too narrow, by a few tenths of an eV or, in the widest, by over 2 eV, so levels may lie further from one edge or both than is given, and one just inside the true gap may be missed. The edges' error also passes into the formation energies of charged states, and of those with a shallow or localised carrier."]}, "run_times": {"this_property": ["Our DFT code, r²SCAN single point (24 atoms, 60 k-points): 15 s on 4 vCPUs (AMD EPYC).", "Our DFT code, HSE06 single point with band energies (24 atoms, 36 k-points, bands at 1 k-point): 51 s on 16 vCPUs (AMD EPYC).", "Our DFT code, r²SCAN single point with band energies (24 atoms, 147 k-points, bands at 4 k-points): 25 s on 4 vCPUs (AMD EPYC).", "Our DFT code, r²SCAN DFPT Γ-point phonons, permittivity and Born charges with their ground state (24 atoms, 60 k-points, further k-points of its own for the field's response): 56 s on 16 vCPUs (AMD EPYC).", "pydefect, finite-size charge corrections, 20 runs: 2 to 6 s each on 4 vCPUs (AMD EPYC), summing to 69 s.", "Our DFT code, r²SCAN single point, 5 runs (120 atoms, 1 k-point): from 19 s to 68 s (both of those: charged cell) on 4 vCPUs (Intel Xeon), summing to 3.3 min.", "Our DFT code, r²SCAN single point with band energies (24 atoms, 147 k-points, bands at 15 k-points): 39 s on 4 vCPUs (Intel Xeon).", "Its runs, timed or not, include those on the perfect crystal, and any on an element, but not those behind its hull of competing phases."]}}